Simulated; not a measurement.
{"step": "N–H → bare N + H on a nearby anion", "site": "a dangling bond on N, backed by three Al", "place": "1.1 Å into the Al₀.₂₅Ga₀.₇₅N from interface 2, the N face, (000-1), of Al₀.₂₅Ga₀.₇₅N under Al₂O₃", "stack": "Al₂O₃ on Al₀.₂₅Ga₀.₇₅N(0001)", "series": ["the step X–H → bare X + H on a nearby anion (X is the site's own atom), at the dangling bonds in a stack of Al₂O₃ on Al₀.₂₅Ga₀.₇₅N(0001)"], "model": "The clean cell has 285 atoms and is 11.5 × 11.5 Å in the plane. It repeats 13 Å of Al₀.₂₅Ga₀.₇₅N and 11 Å of amorphous Al₂O₃, with no vacuum. The cell is a periodic stack of 13 Å of Al₀.₂₅Ga₀.₇₅N(0001), at GaN's r²SCAN lattice in the plane, and 11 Å of amorphous Al₂O₃, of about 3.2 g/cm³. The alloy's Al atoms lie at random, while its band edges are those of an ordered crystal. The channel's two faces have 12 N–Al, 10 Ga–O, 4 Al–O, 3 N–H and 1 Ga–H bonds. The film has just enough oxygen to close every shell. The learned potentials NEP89 and PET-MAD melted the film and cooled it over about 110 ps, with restraints that kept the faces' chosen bonds, the layers and a small dipole, and hindered its crystallising. It was chosen from several such quenches for a clean gap and a weak field in the channel, in r²SCAN, as Al₂O₃ on GaN(0001), whose elements were then changed. r²SCAN made and undid 24 defects in it, to let it settle, and relaxed its atoms and its period. A real interface has many local structures, and this is only one model. The disorder of so small a cell leaves a built-in field of about 0.6 V/nm in the film, in HSE06, which shifts its levels with depth. The Al₂O₃ has partly ordered, following the crystal, with its O in five planes, so it is no true glass, though its band edges are taken as the glass's.", "method": "Plane-wave PAW DFT in our DFT code, with waves that fade out about a cutoff of 510 eV and end at 561, the one k-point (¼, ¼, ¼) and 0.01 eV of Gaussian smearing. A model of springs sketched routes for this step, with its possible partners and the sides from which they meet. A learned potential followed those, and proposed 2 routes. The meta-GGA r²SCAN took a single point at each one's top, and relaxed the ends of each, with all atoms free in a fixed lattice. It ran a climbing-image nudged elastic band of five inner images on 2 of them, and the one with about the lowest top is given, with a preference for the named bonds and for low ends. The screened hybrid HSE06 then relaxed that route's ends and band again. The values in the double range-separated hybrid HISS are single points on HSE06's structures. The values in the GGA RPBE are single points on r²SCAN's structures. The periodic images of each stage's fitted dipole are removed by this study's own model of layered dielectrics. Every functional's start, top and end were solved with a search for lower electronic states. This is one step at one site of one model, and another mechanism can be lower. The energies have no vibrations, tunnelling or temperature.", "known_errors": "Against 10 measured activation energies of H₂'s reaction with dangling bonds and of the H's loss, with zero-point terms, HSE06 was 0.35 eV off on average (16% of their size). That missed our marks, but beat predicting no change between like cases. The others' mean misses were: HISS 0.36 eV (17%), r²SCAN 0.39 eV (18%). At the Si and Ge of a channel, its barriers counted from H₂ in the gas were on average 0.33 eV too low (21%), and its energies to free an H atom 0.48 eV too high (18%). Some of the measured barriers count from H₂ dissolved in the oxide, which could move that first error by 0.1 eV (6%) either way. Those are all in Si, SiGe, SiC or SiO₂, and no other material's, passivant's or step's energy was checked. In 162 cases drawn at random, a wider search from another seed found a top over 0.1 eV lower in r²SCAN for 11, by up to 1.05 eV (65% of its barrier). In 124 cases, VASP's r²SCAN barrier on the same structures differed by 0.01 eV on average (0.9%).", "conventions": "The reaction energy is the end's less the start's. Each is this route's own local minimum, with the reactants or the products side by side, and their lowest form can lie well under it. Atoms keep their numbers in the clean stack, but for added ones and the site's own H, which follow those, and z runs across the layers. Each near atom is given in one periodic image, so a bond may cross the cell's edge. An IAO charge is an atom's charge in our DFT code's intrinsic atomic orbitals.", "bonds_in_HSE06": {"broken": ["N6–H286"], "formed": ["O219–H286"]}, "barrier_eV": {"HSE06": 1.6, "HISS": 1.79, "r²SCAN": 1.58, "RPBE": 1.37}, "reverse_barrier_eV": {"HSE06": 0.39, "HISS": 0.49, "r²SCAN": 0.34, "RPBE": 0.24}, "reaction_energy_eV": {"HSE06": 1.21, "HISS": 1.3, "r²SCAN": 1.24, "RPBE": 1.13}, "agreement_of_the_functionals": {"spread_of_the_barrier": "0.42 eV, or 26% of HSE06's barrier", "all_give_the_reaction_energy_one_sign": true}, "paths": {"HSE06": {"distance_along_it_angstrom": [0.0, 0.5, 1.06, 1.61, 1.95, 2.33, 2.68], "uncorrected_energy_eV": [0.0, 0.08, 0.56, 1.6, 1.36, 1.24, 1.22], "lengths_angstrom": {"N6–H286": [1.02, 1.03, 1.05, 1.48, 1.9, 2.21, 2.4], "O219–H286": [2.85, 2.54, 1.95, 1.24, 1.02, 0.99, 0.98]}}, "r²SCAN": {"distance_along_it_angstrom": [0.0, 0.48, 1.03, 1.59, 1.92, 2.3, 2.64], "uncorrected_energy_eV": [0.0, 0.08, 0.53, 1.58, 1.37, 1.26, 1.25], "lengths_angstrom": {"N6–H286": [1.03, 1.03, 1.06, 1.5, 1.9, 2.22, 2.4], "O219–H286": [2.83, 2.54, 1.96, 1.24, 1.03, 1.0, 0.99]}}}, "hydrogen's_vibrations_in_r²SCAN": {"moving_atoms_with_all_others_held": ["H286"], "harmonic_modes_per_cm": {"start": [918, 937, 3264], "top": ["1298i", 1249, 1454], "end": [535, 1188, 3282]}, "zero_point_energy_to_add_eV": {"barrier": {"H": -0.15, "D": -0.106}, "reverse_barrier": {"H": -0.143, "D": -0.101}, "reaction_energy": {"H": -0.007, "D": -0.005}}}, "rates": {"about": "Estimates as (kT/h) exp(−barrier/kT), with any zero-point term above, and with no entropy or tunnelling. They are for atoms that already lie as at that end, so the supply of a reactant isn't in them. A barrier under 0.15 eV has none, nor has a path with no top between its ends, or an end that is held or that lies over a dip. The isotope ratio is from the harmonic partition functions of the modes above. An error of 0.1 eV is a factor of 18 at 125 °C, and of 6 at 400 °C.", "forward at 125 °C": {"log10_per_second": {"HSE06": -5.4, "HISS": -7.8, "r²SCAN": -5.2, "RPBE": -2.5}, "spread_in_decades": 5.3, "rate_over_that_with_D_for_every_moving_H": 3.9}, "forward at 400 °C": {"log10_per_second": {"HSE06": 2.3, "HISS": 0.9, "r²SCAN": 2.4, "RPBE": 4.0}, "spread_in_decades": 3.1, "rate_over_that_with_D_for_every_moving_H": 2.4}, "reverse at 125 °C": {"log10_per_second": {"HSE06": 9.8, "HISS": 8.5, "r²SCAN": 10.4}, "spread_in_decades": 1.9, "rate_over_that_with_D_for_every_moving_H": 3.8}, "reverse at 400 °C": {"log10_per_second": {"HSE06": 11.3, "HISS": 10.5, "r²SCAN": 11.7}, "spread_in_decades": 1.2, "rate_over_that_with_D_for_every_moving_H": 2.4}}, "electrons_in_HSE06": {"gap of Al₀.₂₅Ga₀.₇₅N, eV": 3.71, "start": {"iao_charges": {"H286": 0.31, "N6": -0.98, "O219": -0.95}}, "top": {"iao_charges": {"H286": 0.34, "N6": -1.05, "O219": -0.83}}, "end": {"iao_charges": {"H286": 0.4, "N6": -1.12, "O219": -0.77}, "localised orbitals over the valence edge of Al₀.₂₅Ga₀.₇₅N": [{"eV": 0.43, "spin": "both", "filling": 1.0, "largest_shares": {"N6": 0.59}}]}}, "ends_in_HSE06": {"start": [{"atom": "H286", "bonds_angstrom": {"N6": 1.024}}, {"atom": "N6", "bonds_angstrom": {"H286": 1.024, "Al24": 1.918, "Al20": 1.923, "Al27": 1.926}, "bond_angles_degrees": [104.2, 105.6, 105.8, 112.9, 113.0, 114.3]}, {"atom": "O219", "bonds_angstrom": {"Al179": 1.707, "Al202": 1.726}, "bond_angles_degrees": [140.5]}], "end": [{"atom": "H286", "bonds_angstrom": {"O219": 0.981}}, {"atom": "N6", "bonds_angstrom": {"Al24": 1.826, "Al20": 1.832, "Al27": 1.846}, "bond_angles_degrees": [113.4, 114.5, 115.7]}, {"atom": "O219", "bonds_angstrom": {"H286": 0.981, "Al179": 1.847, "Al202": 1.889}, "bond_angles_degrees": [101.8, 106.0, 132.1]}]}, "near_atoms_in_HSE06_angstrom": {"start": {"H286": [-0.18, -0.99, 0.34], "O219": [0.31, 1.33, -1.25], "N6": [-0.2, -0.97, 1.36], "Al20": [-1.57, 0.33, 1.77], "Al179": [1.92, 1.36, -0.7], "Al24": [1.54, -0.41, 1.92], "Al202": [-1.18, 2.18, -1.06], "N7": [-1.16, 2.05, 1.09], "N10": [1.99, 1.27, 1.2], "O249": [-1.98, -1.62, -1.29], "O216": [1.27, -2.48, -0.98], "O210": [2.88, -0.15, -1.18], "Al27": [-0.63, -2.77, 1.9], "N15": [2.82, -1.68, 1.37], "O265": [-1.62, 2.52, -2.94], "O285": [2.53, 3.09, -1.0], "N35": [-1.57, 0.26, 3.71], "O198": [-0.61, 4.0, -1.05], "N39": [1.5, -0.45, 3.8], "Al51": [-0.24, -0.95, 4.38], "N42": [-0.64, -2.71, 3.79]}, "top, those over 0.1 Å from the start": {"H286": [0.0, 0.0, 0.0], "O219": [0.19, 0.87, -0.86], "N6": [-0.16, -0.82, 1.22], "Al179": [1.94, 1.28, -0.61], "Al202": [-1.17, 2.1, -0.92], "Al27": [-0.59, -2.62, 1.79], "O265": [-1.42, 2.38, -2.85], "O285": [2.46, 3.0, -1.0], "O198": [-0.58, 3.91, -1.01]}, "end, those over 0.1 Å from the start": {"H286": [0.04, 0.26, -0.66], "O219": [0.26, 1.09, -1.14], "Al179": [2.02, 1.34, -0.65], "Al27": [-0.61, -2.67, 1.86], "O265": [-1.54, 2.45, -2.89]}}, "other_routes_in_r²SCAN": ["Its top lies 0.06 eV under the given one's."], "run_times": ["r²SCAN relaxation in our DFT code (285 atoms): 55 s on 16 vCPUs (AMD EPYC).", "r²SCAN single point with a search for lower states in our DFT code, 4 runs (285 atoms): 111 to 273 s each on 16 vCPUs (AMD EPYC, AMD EPYC 9755, Intel Xeon).", "sketches of the reaction's routes from a model of springs, 2 runs: 5 s each on 2 vCPUs (AMD EPYC).", "searches for saddles and their ends with a learned potential, and not DFT (285 atoms): 13 s on one shared H100.", "r²SCAN single point in our DFT code, 5 runs (285 atoms): 44 to 75 s each on 16 vCPUs (AMD EPYC 9R45, Intel Xeon, Intel Xeon 6975P-C).", "r²SCAN relaxation of a reaction's end in our DFT code, 8 runs (285 atoms): 49 to 245 s each on 16 vCPUs (AMD EPYC, AMD EPYC 9755, Intel Xeon, Intel Xeon 6975P-C).", "r²SCAN elastic band in our DFT code, 2 runs (285 atoms): 767 to 838 s each on 16 vCPUs (Intel Xeon).", "HSE06 relaxation in our DFT code (285 atoms): 322 s on 16 vCPUs (AMD EPYC).", "HSE06 single point with a search for lower states in our DFT code (285 atoms): 36 s on one H200.", "HSE06 relaxation of a reaction's end in our DFT code, 2 runs (285 atoms): 356 to 428 s each on 16 vCPUs (AMD EPYC, Intel Xeon).", "HSE06 elastic band in our DFT code (285 atoms): 76 s on one H100.", "HSE06 single point with a search for lower states in our DFT code, 3 runs (285 atoms): 1,372 to 2,072 s each on 32 vCPUs (AMD EPYC 9755, Intel Xeon).", "HISS single point with a search for lower states in our DFT code, 3 runs (285 atoms): 740 to 2,029 s each on 32 vCPUs (AMD EPYC, Intel Xeon).", "HISS single point with a search for lower states in our DFT code (285 atoms): 59 s on one H200.", "RPBE single point with a search for lower states in our DFT code, 4 runs (285 atoms): 128 to 213 s each on 16 vCPUs (AMD EPYC, Intel Xeon).", "r²SCAN displacements of hydrogen in our DFT code, 3 runs (285 atoms): 171 to 309 s each on 16 vCPUs (AMD EPYC, Intel Xeon).", "search of the reaction's routes with the learned potential PET-MAD (285 atoms): 741 s on 16 vCPUs (Intel Xeon)."]}